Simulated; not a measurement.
{"formula": "MnPt6Sb", "space_group": "P4/mmm", "property": "electric field gradients and quadrupole couplings", "method": {"name": "r²SCAN", "program": "dft", "known_error": "These runs use the DFT code's usual PAW data, as the ground state did."}, "notes": ["The gradients are for atoms at rest. Vzz is the tensor's principal value of largest size. A coupling is the size of eQVzz/h, for the isotope's tabulated quadrupole moment Q (Stone, IAEA, INDC(NDS)-0833, 2021). A site's number counts its element's sites in the structure's order.", "Spin–orbit coupling is left out, which can move the gradients at and beside Pt and Sb. In our tests it moved some heavy elements' by next to nothing, and Bi's in Bi₂Se₃ by over half.", "The gradients are those of the magnetic state, whose order, uneven filling of the orbitals or slight distortion can give a site a gradient or an asymmetry that the structure's symmetry forbids. Where it makes a site's atoms differ, the largest is given. An NQR line leaves out the hyperfine field of that order, which would split it.", "The remaining notes are on the crystal's structure and ground state.", "r²SCAN can give a metal moments that are too large, or that the real one lacks, and can choose the wrong order."], "caution": "Some of these results are doubtful; see the notes after them.", "values": {"sites": {"Mn": {"Vzz_1e21_V_per_m2": 0.16, "asymmetry": 0.0, "isotope": "55Mn", "quadrupole_coupling_size_MHz": 1.31, "highest_NQR_line_MHz": 0.394}, "Pt1": {"Vzz_1e21_V_per_m2": -1.99, "asymmetry": 0.0, "Vzz_axis": "along c"}, "Pt2": {"Vzz_1e21_V_per_m2": -21.6, "asymmetry": 0.0, "Vzz_axis": "along c"}, "Pt3": {"Vzz_1e21_V_per_m2": -10.6, "asymmetry": 0.02, "Vzz_axis": "at right angles to c"}, "Sb": {"Vzz_1e21_V_per_m2": 2.48, "asymmetry": 0.0, "isotope": "121Sb", "quadrupole_coupling_size_MHz": 32.5, "highest_NQR_line_MHz": 9.76}}}, "structure": {"cell": {"a": 3.97, "c": 8.013}, "sites": [["Mn", "1a", 0, 0, 0], ["Pt", "1c", 0.5, 0.5, 0], ["Pt", "1d", 0.5, 0.5, 0.5], ["Pt", "4i", 0, 0.5, 0.2407], ["Sb", "1b", 0, 0, 0.5]], "relaxed_in": "r²SCAN", "starting_structure": "a calculated one from the Alexandria database"}, "ground_state": {"method": "r²SCAN", "program": "dft", "energy_above_hull_meV_per_atom": 35, "magnetic_order": "antiferromagnetic"}, "notes_on_the_results": {"notes": ["By Löwdin's projections in the DFT code, Pt1's d orbitals hold 9.01 electrons, and dxy + dx²−y² − (dxz + dyz)/2 − dz² is +0.11, with z along the axis of Vzz; Pt2's d orbitals hold 9.10 electrons, and dxy + dx²−y² − (dxz + dyz)/2 − dz² is −0.02, with z along the axis of Vzz; Pt3's d orbitals hold 9.05 electrons, and dxy + dx²−y² − (dxz + dyz)/2 − dz² is +0.06, with z along the axis of Vzz. These counts move charge from anions to cations, so they compare only between sites with like neighbours, and to about 0.03 electron. A positive imbalance makes Vzz more positive, but uneven p orbitals, which aren't counted, often outweigh it.", "The gradient at Pt1, Pt2 and Pt3 is what is left of large parts that cancel.", "At Mn and Sb, a coarser mesh of k-points may change the gradient by up to a quarter, or by 0.04 × 10²¹ V/m² where it is small.", "We haven't compared a gradient at Pt1, Pt2 and Pt3 with measurement, so the known error doesn't cover it."]}, "run_times": {"this_property": ["r²SCAN single point with electric field gradients (16 atoms, 768 k-points, spin-polarised): 56 s on 16 vCPUs (Intel Xeon).", "r²SCAN single point with electric field gradients on a coarser k-mesh as a check (16 atoms, 324 k-points, spin-polarised): 79 s on 4 vCPUs (Intel Xeon).", "r²SCAN single point (16 atoms, 324 k-points, spin-polarised): 32 s on 16 vCPUs (AMD EPYC).", "Together these used 29 vCPU-minutes."]}}